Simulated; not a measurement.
{"material": "amorphous Sb₂₅Ag₅Se₅₀Te₂₀", "nominal_atomic_percent": {"Ag": 5.0, "Sb": 25.0, "Se": 50.0, "Te": 20.0}, "how_its_cells_were_made": "The learned potential PET-MAD-S 1.6 cooled 6 melts of about 100 atoms (starting temperature 900 to 1000 K) at 7.4 to 7.9 K/ps, under 1 GPa and with its pressure corrected to DFT's, to 45% of their starting temperature, and then to 300 K in a few ps. VASP, in r²SCAN+rVV10 without spin, then relaxed each glass's atoms and volume at 0 K. The melts were cooled under a load, which was chosen to bring six trial glasses near their measured densities. So fast a quench leaves more disorder than a real glass has, and the composition may really crystallise or unmix.", "cell": "Number 6 of 6. One cell's values scatter about the glass's.", "atoms_in_the_cell": {"Ag": 5, "Sb": 25, "Se": 50, "Te": 20}, "structure": {"method": "A learned potential's quench, last relaxed in r²SCAN+rVV10 by our DFT code.", "cubic_cell_side_angstrom": 14.425, "positions_angstrom": {"Ag": [[0.7, 9.66, 14.21], [6.55, 5.1, 9.59], [13.51, 3.89, 1.94], [3.08, 8.64, 8.01], [11.46, 8.17, 6.1]], "Sb": [[2.42, 2.84, 6.45], [13.04, 6.03, 12.91], [3.58, 8.36, 11.12], [7.55, 10.22, 2.61], [1.01, 4.87, 9.79], [2.13, 9.08, 4.91], [14.09, 1.11, 8.35], [11.41, 3.53, 5.54], [9.29, 12.39, 6.5], [0.47, 9.49, 9.39], [4.96, 3.48, 2.6], [11.46, 6.1, 8.41], [3.78, 14.02, 7.09], [0.21, 0.86, 2.68], [14.33, 5.9, 4.6], [14.03, 11.48, 2.75], [12.94, 12.63, 10.97], [10.75, 1.08, 0.9], [7.09, 10.6, 9.68], [8.12, 7.01, 6.2], [7.01, 6.37, 2.65], [3.29, 11.99, 2.83], [3.74, 4.9, 12.83], [6.19, 13.9, 11.17], [13.28, 12.07, 6.76]], "Se": [[5.98, 8.34, 3.89], [11.69, 5.95, 4.42], [4.72, 1.48, 13.18], [4.84, 5.79, 1.39], [0.36, 12.95, 8.77], [1.55, 11.5, 5.49], [12.7, 9.88, 8.07], [9.28, 8.8, 7.61], [2.03, 6.45, 7.34], [2.43, 9.52, 2.3], [0.47, 4.25, 12.49], [6.61, 4.58, 4.56], [1.74, 0.41, 5.66], [11.48, 4.97, 0.47], [11.86, 12.53, 13.7], [1.28, 12.9, 1.31], [6.08, 8.15, 11.27], [6.47, 11.48, 12.14], [13.98, 10.34, 11.67], [8.8, 12.47, 1.2], [3.56, 5.34, 10.26], [12.66, 10.71, 0.59], [9.85, 10.94, 10.28], [13.01, 4.13, 7.62], [5.16, 11.76, 0.94], [1.95, 1.99, 9.14], [4.36, 10.78, 8.36], [6.99, 13.16, 8.85], [5.95, 6.88, 7.73], [7.13, 8.98, 0.31], [14.06, 7.19, 10.25], [13.02, 1.42, 10.74], [12.8, 13.67, 3.49], [13.8, 7.46, 0.66], [2.89, 7.27, 13.39], [0.12, 0.02, 11.93], [4.87, 1.94, 6.63], [5.48, 13.11, 5.32], [11.22, 13.5, 7.8], [13.31, 1.62, 0.56], [9.32, 4.96, 7.37], [10.38, 3.17, 13.75], [4.08, 0.47, 2.57], [10.85, 8.62, 13.07], [9.43, 13.56, 4.17], [3.64, 13.23, 10.57], [13.71, 2.75, 4.47], [14.01, 8.46, 4.7], [2.67, 12.84, 12.64], [2.72, 3.9, 3.82]], "Te": [[9.17, 7.41, 0.18], [5.62, 10.64, 6.14], [6.51, 13.94, 1.58], [9.45, 14.4, 12.12], [7.1, 2.41, 9.03], [9.26, 11.76, 13.12], [8.76, 1.31, 7.0], [6.6, 5.22, 12.36], [7.79, 1.19, 4.27], [3.23, 10.37, 13.32], [9.5, 2.93, 2.83], [3.05, 1.91, 0.69], [10.65, 4.92, 10.91], [4.25, 5.66, 6.05], [9.91, 8.38, 10.61], [6.91, 2.68, 13.7], [1.02, 5.85, 1.89], [10.99, 10.86, 4.66], [10.04, 8.83, 2.76], [9.71, 2.34, 10.16]]}}, "density": {"method": "The volume that VASP's r²SCAN+rVV10 gave after the learned potential's quench.", "known_error": "It was about 4% under the measured density in 32 chalcogenide glasses and films.", "g_per_cm3": 5.58}, "thermal_conductivity": {"method": "Calculated by the harmonic theory of Allen and Feldman, in r²SCAN+rVV10 without spin, by our plane-wave PAW DFT code. That relaxed the cell's atoms again at its volume, to 0.003 eV/Å, and found its force constants by perturbation theory, at 420 eV and Γ. They were interpolated to 4×4×4 wavevectors, with the long-ranged forces of the Born charges. A mode's diffusivity sums its couplings to the others by the heat flux, and we gave that sum's delta function a Gaussian's standard deviation of 0.31 meV, which is four spacings of the lower half of the modes. The modes have Bose–Einstein statistics, and the structure is frozen at every temperature. Anharmonicity, the long free paths of sound waves, any electrons' heat and a film's interfaces are left out.", "known_error": "It usually reads low, and it failed its check on changes. For about 35 chalcogenide glasses and films at room temperature, it gave a median of about 0.75 of the measured value, and 0.6 to 1.15 for eight in ten. Most bulk selenides read about 0.7, as did Ge₂Sb₂Te₅, the best-measured film, while one laboratory's films and two Te-rich glasses mostly read high. It followed the changes among bulk Ge–Ga–Se glasses, but among like tellurides it did worse than assuming none. Other temperatures are unchecked, and many such glasses soften or crystallise below 600 K.", "at_300_k_w_per_m_k": 0.18, "along_x_y_and_z_at_300_k_w_per_m_k": [0.162, 0.196, 0.184], "by_temperature_w_per_m_k": {"100 K": 0.165, "150 K": 0.174, "200 K": 0.178, "250 K": 0.179, "300 K": 0.18, "400 K": 0.181, "500 K": 0.182, "600 K": 0.182}}, "run_times": ["r²SCAN+rVV10 relaxation, perturbation theory with a field and Allen–Feldman sums in our DFT code (100 atoms): 3,756 s on 16 vCPUs (AMD EPYC)."]}